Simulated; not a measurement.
{"material": "amorphous SiO₂/largely crystalline HfO₂ with an oxide layer of 50% Ca and 50% Pr", "family": "dipole layers between amorphous silica and largely crystalline hafnia", "design": {"dopant": "Pr", "codopant": "Ca", "share": 50}, "added_cations_1e14_per_cm2": {"Ca": 3.63, "Pr": 3.63}, "method": "Learned potentials made this structure. NEP89 quenched the two films, and PET-MAD relaxed them, and then, with every mass set to 25 u, melted the middle of the stack at 5000 K, held it at 3200 K for 4.5 ps, cooled it to 1400 K in 9 ps and then to 100 K, and relaxed it. r²SCAN in our DFT code at 500 eV (PAW, Γ point, dipole correction) then relaxed it for up to 12 steps, towards 0.12 eV/Å. Atoms tagged 0 stayed where the potentials put them, and those tagged 2 moved as one body. The undoped stacks' and crystalline oxides' values were calculated beforehand in our DFT code, with the same PAW files. A threshold shift is the vacuum step of a blank, which is the same stack with a layer of HfO₂, less this stack's. The learned potential is poor for open 4f shells, so it melted La in place of Pr, and only the DFT relaxation tells the two apart. There Pr is trivalent, with its 4f electrons held in the core, so their levels are left out of the gap.", "check_against_measurements": "This method missed its check: for six elements, differences between mean shifts were 0.32 V off, where 0.25 was allowed and predicting no change gives 0.44. That supports a large change's direction, and not its size. The other quantities are unchecked. No measured shift was compared for Ca. No measured shift was compared for Pr.", "limits": "There is no silicon channel, gate metal or fixed charge, and the layer was put at the interface by hand. The potentials have no explicit long-range electrostatics. PET-MAD's energies favour large dipoles more than r²SCAN's do, so it probably exaggerates differences between layers. The slab's free faces can set its gap. The melt's height is fixed by an assumed volume for each oxide, which the added thickness mostly repeats.", "note": "This is one small glass. Its step scatters from glass to glass by 0.6 to 1.2 V, depending on the layer, so only the mean of many is a prediction. A state's shares are as our DFT code divides it among the atoms, and another division would give other shares.", "caution": "Some of these results are doubtful; see the notes after them.", "zero_of_the_shifts": "The blank only adds HfO₂ to HfO₂, which should shift nothing, yet its vacuum step lies 0.26 ± 0.05 V from that of the stack with no layer, for an unknown cause. So the zero of these shifts is unsure by about that much, and those from the blank were mostly more negative than the measured ones.", "threshold_shift_of_all_cells_V": {"mean": -0.807, "standard_error": 0.086, "cells": 125, "mean_from_the_stack_with_no_layer": -0.549}, "r2SCAN": {"vacuum_step_hafnia_less_silica_eV": 0.044, "slab_gap_eV": 3.852, "highest_filled_state_shares": {"Si": 0.0, "O": 0.95, "Hf": 0.05, "Pr": 0.0, "Ca": 0.0}, "lowest_empty_state_shares": {"Si": 0.12, "O": 0.55, "Hf": 0.01, "Pr": 0.06, "Ca": 0.25}, "threshold_shift_V": -1.876, "largest_force_left_eV_per_angstrom": 0.116, "dopants": {"Ca": {"effective_coordination_number": 4.81, "oxygen_bond_angstrom": 2.307, "share_of_its_oxygens_on_Si": 0.75, "share_of_its_oxygens_on_Hf": 0.38}, "Pr": {"effective_coordination_number": 5.4, "oxygen_bond_angstrom": 2.385, "share_of_its_oxygens_on_Si": 0.38, "share_of_its_oxygens_on_Hf": 0.56}}, "Si_O_Si_bridges": 42, "oxygens_on_one_Si": 12, "O_O_bonds": 0}, "structure_from_the_learned_potentials": {"cell_angstrom": [10.5, 10.5, 29.0], "elements": "Si O O O O Si O Si O O O O O O O O Si O O O O Si Si O Si Si Si Si O O O O O O O O O Si O O O Si Si O O O Si O Si Si Si Si O O Si O O O O O O O Si Si O O Si Si O Si O O Hf O O O Hf O O Hf O Hf Hf Hf O O O Hf Hf Hf O O O O O O O O O O O Hf O Hf Hf O O O Hf Hf O Hf O Hf O O O O O Hf Hf O O O O O Hf O O O O Hf Hf O Hf O O O O O O O Hf Hf Pr Pr O O O Pr O Ca O O O Pr O Ca Ca Ca O O", "tags": "111110011001101000000000011101110111111111001001100110110110101100000001212111111121211212121212122122221121111111212222212221112212211122221222111111111111111111", "positions_angstrom": [[2.626, 9.464, 10.833], [6.291, 5.073, 11.853], [6.116, 9.83, 16.46], [2.487, 7.939, 10.324], [3.944, 10.296, 10.36], [8.188, 0.898, 6.778], [1.486, 5.811, 5.129], [5.008, 6.047, 12.37], [1.001, 6.542, 12.033], [5.612, 6.841, 7.125], [10.018, 4.666, 8.388], [8.234, 3.54, 10.271], [0.117, 4.314, 12.967], [2.063, 1.444, 7.749], [8.578, 9.088, 10.464], [3.98, 1.221, 5.8], [5.26, 0.381, 6.371], [0.76, 6.857, 7.444], [5.217, 0.581, 7.972], [10.128, 4.132, 5.882], [8.543, 2.496, 7.104], [6.962, 6.324, 7.924], [1.515, 7.2, 6.038], [6.756, 0.891, 5.966], [4.861, 9.972, 9.08], [2.21, 6.461, 10.92], [9.151, 2.17, 10.329], [4.73, 10.085, 15.679], [9.312, 0.175, 5.804], [5.431, 7.617, 12.117], [8.84, 5.736, 11.515], [0.501, 1.897, 13.952], [3.102, 7.544, 6.252], [9.136, 10.205, 12.843], [4.927, 1.178, 15.281], [3.59, 5.833, 11.525], [6.246, 9.416, 9.649], [9.999, 2.798, 13.067], [1.449, 10.426, 10.08], [10.194, 1.634, 9.141], [6.858, 5.615, 9.414], [5.734, 2.267, 16.218], [1.259, 4.335, 5.842], [4.125, 8.691, 8.387], [1.628, 5.572, 9.71], [7.865, 5.227, 7.058], [2.407, 1.551, 6.119], [6.628, 9.964, 12.337], [10.105, 5.838, 12.584], [0.943, 5.465, 8.265], [9.067, 4.085, 7.137], [7.723, 9.15, 9.072], [7.365, 2.205, 15.982], [0.387, 9.993, 7.668], [8.108, 10.164, 11.624], [5.347, 3.743, 15.697], [1.448, 0.438, 5.423], [8.063, 1.055, 10.757], [4.836, 9.244, 14.192], [7.754, 7.709, 8.357], [10.266, 2.274, 11.516], [8.077, 10.421, 8.123], [7.565, 4.988, 10.756], [6.058, 8.661, 13.196], [0.643, 8.482, 5.485], [5.111, 9.277, 6.046], [0.287, 9.986, 6.045], [4.492, 8.036, 6.93], [2.027, 2.975, 5.385], [0.948, 0.635, 8.669], [1.867, 4.512, 7.345], [8.451, 2.655, 13.395], [8.511, 9.766, 22.333], [8.81, 6.281, 20.18], [4.63, 9.759, 23.819], [3.267, 1.042, 18.373], [10.074, 0.877, 19.721], [1.038, 4.693, 18.035], [0.879, 9.719, 20.058], [2.236, 6.36, 18.466], [6.09, 2.76, 20.128], [5.025, 8.1, 19.719], [0.676, 1.005, 23.43], [2.279, 9.711, 18.499], [7.396, 1.017, 22.049], [6.06, 6.291, 20.042], [6.251, 4.574, 18.229], [5.928, 1.012, 23.443], [7.54, 6.227, 18.53], [3.268, 6.25, 22.339], [3.594, 9.762, 20.19], [1.821, 9.752, 23.857], [7.414, 6.102, 16.38], [4.63, 6.254, 23.82], [3.503, 6.213, 20.182], [1.823, 6.25, 23.857], [8.764, 9.938, 16.224], [7.076, 6.266, 23.871], [1.826, 2.751, 23.856], [0.807, 6.284, 19.96], [4.68, 4.51, 21.855], [0.679, 8.003, 23.434], [4.677, 1.007, 21.858], [0.678, 4.502, 23.433], [2.299, 2.898, 18.359], [0.706, 0.552, 17.998], [4.634, 2.762, 23.812], [8.84, 7.915, 18.092], [7.458, 2.863, 18.674], [10.177, 8.03, 19.701], [0.752, 2.688, 19.645], [4.804, 1.106, 19.701], [9.745, 3.771, 15.728], [10.207, 4.517, 19.709], [9.923, 1.017, 21.846], [3.532, 2.87, 20.171], [9.928, 8.011, 21.85], [4.681, 8.002, 21.861], [9.881, 9.766, 23.804], [5.927, 4.512, 23.445], [8.514, 6.266, 22.338], [1.066, 8.043, 18.11], [7.399, 8.014, 22.053], [7.076, 2.763, 23.865], [7.073, 9.763, 23.862], [8.508, 1.098, 18.302], [4.889, 4.568, 19.791], [8.76, 4.44, 18.321], [2.15, 1.002, 22.042], [9.882, 6.26, 23.812], [8.809, 2.75, 20.245], [8.512, 2.766, 22.334], [3.266, 9.753, 22.34], [8.785, 9.691, 20.062], [7.578, 9.606, 17.965], [2.579, 6.401, 16.175], [9.925, 4.514, 21.849], [2.154, 8.001, 22.049], [7.398, 4.519, 22.054], [2.15, 4.502, 22.043], [1.805, 2.628, 16.464], [9.884, 2.762, 23.806], [5.929, 8.009, 23.447], [3.266, 2.754, 22.335], [4.952, 5.918, 16.359], [7.768, 4.378, 14.879], [3.622, 7.975, 18.309], [2.371, 9.451, 12.414], [3.268, 9.63, 16.172], [10.108, 1.479, 16.239], [4.674, 5.943, 13.938], [0.664, 0.319, 12.397], [6.05, 10.011, 19.418], [5.661, 1.921, 17.815], [6.325, 7.846, 18.132], [1.285, 4.522, 15.422], [7.222, 8.208, 14.146], [2.807, 8.116, 14.482], [7.531, 0.281, 14.558], [8.816, 7.741, 15.587], [9.751, 6.436, 14.017], [3.597, 4.604, 18.138]]}, "structure_after_r2SCAN": {"cell_angstrom": [10.5, 10.5, 29.0], "elements": "Si O O O O Si O Si O O O O O O O O Si O O O O Si Si O Si Si Si Si O O O O O O O O O Si O O O Si Si O O O Si O Si Si Si Si O O Si O O O O O O O Si Si O O Si Si O Si O O Hf O O O Hf O O Hf O Hf Hf Hf O O O Hf Hf Hf O O O O O O O O O O O Hf O Hf Hf O O O Hf Hf O Hf O Hf O O O O O Hf Hf O O O O O Hf O O O O Hf Hf O Hf O O O O O O O Hf Hf Pr Pr O O O Pr O Ca O O O Pr O Ca Ca Ca O O", "tags": "111110011001101000000000011101110111111111001001100110110110101100000001212111111121211212121212122122221121111111212222212221112212211122221222111111111111111111", "positions_angstrom": [[2.62, 9.549, 10.825], [6.342, 5.244, 11.844], [6.094, 10.134, 16.292], [2.522, 8.042, 10.273], [3.939, 10.363, 10.332], [8.188, 0.898, 6.778], [1.486, 5.811, 5.129], [5.036, 6.229, 12.29], [0.999, 6.789, 11.94], [5.612, 6.841, 7.125], [10.018, 4.666, 8.388], [8.233, 3.619, 10.123], [0.356, 4.539, 12.808], [2.063, 1.444, 7.749], [8.596, 9.144, 10.442], [3.98, 1.221, 5.8], [5.26, 0.381, 6.371], [0.76, 6.857, 7.444], [5.217, 0.581, 7.972], [10.128, 4.132, 5.882], [8.543, 2.496, 7.104], [6.962, 6.324, 7.924], [1.515, 7.2, 6.038], [6.756, 0.891, 5.966], [4.861, 9.972, 9.08], [2.228, 6.576, 10.873], [9.193, 2.28, 10.234], [4.707, 10.376, 15.511], [9.312, 0.175, 5.804], [5.403, 7.802, 11.965], [8.915, 5.833, 11.359], [0.287, 2.111, 13.836], [3.102, 7.544, 6.252], [9.154, 10.348, 12.782], [4.866, 1.46, 15.098], [3.609, 5.947, 11.476], [6.244, 9.407, 9.628], [10.025, 3.12, 12.847], [1.431, 10.484, 10.085], [10.204, 1.664, 9.052], [6.819, 5.637, 9.4], [5.807, 2.498, 15.966], [1.259, 4.335, 5.842], [4.125, 8.691, 8.387], [1.642, 5.637, 9.696], [7.865, 5.227, 7.058], [2.407, 1.551, 6.119], [6.634, 10.138, 12.196], [10.146, 6.0, 12.458], [0.943, 5.465, 8.265], [9.067, 4.085, 7.137], [7.724, 9.15, 9.067], [7.384, 2.363, 15.526], [0.387, 9.993, 7.668], [8.146, 10.275, 11.553], [5.442, 4.0, 15.504], [1.448, 0.438, 5.423], [8.137, 1.155, 10.688], [4.842, 9.487, 14.042], [7.754, 7.709, 8.357], [10.362, 2.465, 11.358], [8.077, 10.421, 8.123], [7.598, 5.041, 10.724], [6.028, 8.848, 13.047], [0.643, 8.482, 5.485], [5.111, 9.277, 6.046], [0.287, 9.986, 6.045], [4.492, 8.036, 6.93], [2.027, 2.975, 5.385], [0.948, 0.635, 8.669], [1.867, 4.512, 7.345], [8.462, 3.336, 12.908], [8.569, 10.121, 22.119], [8.863, 6.641, 19.982], [4.688, 10.114, 23.606], [3.368, 1.385, 18.112], [10.136, 1.241, 19.513], [1.061, 5.032, 17.821], [0.921, 10.076, 19.844], [2.273, 6.71, 18.252], [6.123, 3.1, 19.94], [5.063, 8.446, 19.517], [0.735, 1.359, 23.216], [2.328, 10.067, 18.281], [7.454, 1.372, 21.836], [6.091, 6.627, 19.834], [6.272, 4.9, 18.041], [5.986, 1.367, 23.23], [7.572, 6.563, 18.349], [3.326, 6.605, 22.125], [3.637, 10.116, 19.96], [1.88, 10.107, 23.644], [7.387, 6.417, 16.207], [4.689, 6.608, 23.607], [3.542, 6.552, 19.962], [1.881, 6.604, 23.644], [8.779, 10.2, 16.06], [7.134, 6.62, 23.658], [1.884, 3.106, 23.643], [0.86, 6.64, 19.743], [4.739, 4.864, 21.642], [0.737, 8.357, 23.221], [4.735, 1.362, 21.644], [0.736, 4.857, 23.22], [2.323, 3.195, 18.125], [0.792, 0.955, 17.81], [4.692, 3.116, 23.599], [8.899, 8.213, 17.88], [7.503, 3.224, 18.526], [10.23, 8.375, 19.49], [0.798, 3.044, 19.443], [4.862, 1.447, 19.488], [9.618, 4.043, 15.598], [10.257, 4.876, 19.513], [9.982, 1.371, 21.632], [3.567, 3.205, 19.939], [9.986, 8.366, 21.637], [4.739, 8.356, 21.647], [9.939, 10.12, 23.59], [5.985, 4.867, 23.232], [8.572, 6.62, 22.125], [1.116, 8.404, 17.895], [7.457, 8.368, 21.839], [7.135, 3.118, 23.652], [7.131, 10.118, 23.649], [8.567, 1.49, 18.075], [4.904, 4.906, 19.589], [8.792, 4.796, 18.159], [2.208, 1.357, 21.828], [9.94, 6.615, 23.598], [8.867, 3.095, 20.048], [8.57, 3.121, 22.121], [3.325, 10.108, 22.127], [8.827, 10.04, 19.798], [7.636, 9.923, 17.817], [2.561, 6.71, 15.995], [9.983, 4.869, 21.636], [2.212, 8.356, 21.835], [7.456, 4.874, 21.841], [2.208, 4.856, 21.83], [1.818, 2.964, 16.226], [9.942, 3.117, 23.592], [5.988, 8.364, 23.234], [3.324, 3.108, 22.122], [4.965, 6.129, 16.234], [7.688, 4.66, 14.665], [3.688, 8.292, 18.085], [2.348, 9.572, 12.394], [3.24, 9.931, 15.996], [10.035, 1.806, 16.086], [4.737, 6.208, 13.86], [0.685, 0.518, 12.392], [6.103, 10.362, 19.246], [5.816, 2.217, 17.577], [6.399, 8.217, 17.976], [1.17, 4.878, 15.335], [7.204, 8.38, 13.974], [2.825, 8.336, 14.399], [7.479, 0.364, 14.432], [8.805, 7.975, 15.433], [9.697, 6.539, 13.887], [3.622, 4.923, 17.916]]}, "notes_on_the_results": {"known_limit": "Where our DFT code holds a lanthanide's 4f shell in the core, it uses pslibrary's PAW files with an added f projector. That projector was set by agreement with VASP, so a repeat in VASP isn't wholly independent. "}, "run_times": ["melt and quench of 2 cells with the learned potential PET-MAD, 64 runs (162 atoms): 2,072 to 5,404 s each on 4 vCPUs (AMD EPYC, Intel Xeon).", "r²SCAN relaxation in our DFT code, 126 runs (162 atoms): 146 to 1,388 s each on 16 vCPUs (AMD EPYC, Intel Xeon).", "HSE06 single point in our DFT code, 4 runs (162 atoms): 453 to 1,267 s each on 16 vCPUs (AMD EPYC, Intel Xeon)."]}